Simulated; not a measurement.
{"formula": "Ti3TlC", "space_group": "Pm-3m", "property": "relaxed structure and formation energy", "method": {"name": "r²SCAN", "program": "our DFT code", "known_error": "On alloys and other crystals with few anions or none in our tests, it missed measured formation enthalpies by 0.05 eV per atom and volumes by 1.5% on average. Its competing phases and elements may have used one too. Put on one zero, their energies agreed within 0.13 meV per atom in nine of ten, but about one magnetic run in fifty ended in another state."}, "notes": ["A learned potential took the relaxation's first steps, and DFT finished it. No distortion of lower symmetry was looked for, except any that an order of spins or orbitals brings, so the crystal may be unstable against one.", "The values with spin–orbit coupling rest on a further run, with no atom moved and the spins started along c. All the others leave it out. In our tests on six compounds, our DFT code and VASP differed by 0.01 eV per atom on average in the coupling's effect on the formation energy.", "The hull is built from a list of measured and predicted phases of these elements, in the same method. Most of those were relaxed by a learned potential and then loosely by DFT, which in a few left the potential's cell as it was.", "In our tests the cohesive energies of 22 transition metals missed by 0.4 eV per atom on average, and a compound carries its elements' errors in proportion.", "Without spin–orbit coupling, which lowers free atoms of Tl, Pb, Bi and Po, the cohesive energy is too high.", "The states at the Fermi level are averaged over about 0.1 eV.", "The formation energy is relative to ω-Ti (lower in r²SCAN than its usual form), hcp Tl and graphite.", "Our list of phases has no other structure of this formula, so none was compared."], "caution": "Some of these results are doubtful; see the notes after them.", "values": {"formation_energy_eV_per_atom": -0.533, "energy_above_hull_meV_per_atom": 15, "cohesive_energy_eV_per_atom": 5.28, "band_gap_eV": 0.0, "states_at_fermi_level_per_eV_per_atom": 0.58, "unenhanced_sommerfeld_coefficient_mJ_per_K2_per_mol_of_atoms": 1.37, "density_g_per_cm3": 7.83, "volume_Å3_per_atom": 15.27, "magnetic_order": "antiferromagnetic", "kind_of_order_is_decided_in_this_method": true, "net_moment_μB_per_formula_unit": 0.0, "formation_energy_with_spin_orbit_eV_per_atom": -0.556, "band_gap_with_spin_orbit_eV": 0.0, "states_at_fermi_level_with_spin_orbit_per_eV_per_atom": 0.57, "dimensions_of_bonding": 3, "is_polar": false, "nearest_neighbours_Å": {"Ti–C": 2.12, "Ti–Tl": 3.0}, "neighbours": {"Ti": "2 C at 2.12 Å (180° apart), 8 Ti at 3.00 Å and 4 Tl at 3.00 Å", "Tl": "12 Ti at 3.00 Å [cuboctahedron]", "C": "6 Ti at 2.12 Å [CTi₆ octahedron]"}, "lowest_mixture_of_other_formulas": [{"formula": "Ti2TlC", "space_group": "P6_3/mmc", "share_of_atoms": 0.8, "formation_energy_eV_per_atom": -0.684, "structure_is_from": "the Materials Project"}, {"formula": "Ti", "share_of_atoms": 0.2}], "energy_above_that_mixture_meV_per_atom": 15}, "structure": {"cell": {"a": 4.242}, "sites": [["Ti", "3c", 0, 0.5, 0.5], ["Tl", "1a", 0, 0, 0], ["C", "1b", 0.5, 0.5, 0.5]], "relaxed_in": "r²SCAN", "before_relaxation": {"source": "a calculated one from the Materials Project", "space_group": "Pm-3m", "cell": {"a": 4.244}, "sites": [["Ti", "3c", 0, 0.5, 0.5], ["Tl", "1a", 0, 0, 0], ["C", "1b", 0.5, 0.5, 0.5]]}}, "notes_on_the_results": {"notes": ["The relaxed crystal is itself among the listed phases, one from the Materials Project, and the Materials Project or the COD lists a sample in its space group.", "DFT often gives a metal weak moments that the real one lacks, so this one's may not be real."]}, "run_times": {"relaxation_and_ground_state": ["Our DFT code, r²SCAN single point, 11 runs: from 5 s (5 atoms, 9×9×9 k-mesh, light settings) to 21 s (10 atoms, 432 k-points, spin-polarised, light settings) on 4 vCPUs (AMD EPYC), summing to 1.9 min.", "Our DFT code, r²SCAN single point (10 atoms, 864 k-points, spin-polarised): 15 s on 16 vCPUs (AMD EPYC).", "Our DFT code, r²SCAN relaxation (5 atoms, 500 k-points, spin-polarised, 4 steps): 12 s on 4 vCPUs (AMD EPYC).", "Our DFT code, r²SCAN single point with band energies (10 atoms, 864 k-points, bands at 148 k-points, spin-polarised): 20 s on 16 vCPUs (AMD EPYC).", "Our DFT code, r²SCAN single point with density of states (10 atoms, 128 k-points, 1,024-point k-mesh for the density of states, spin-polarised): 12 s on 16 vCPUs (AMD EPYC).", "Our DFT code, r²SCAN+SOC single point with density of states (10 atoms, 128 k-points, 1,024-point k-mesh for the density of states): 79 s on 16 vCPUs (AMD EPYC).", "Together these used 42 vCPU-minutes."]}}